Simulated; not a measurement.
{"formula": "SiSe2", "space_group": "Ibam", "property": "infrared spectrum", "method": {"name": "r²SCAN+rVV10, from the harmonic vibrations at Γ and the Born charges, with the response to a field in r²SCAN", "program": "dft", "known_error": "In our tests of r²SCAN on 200 measured infrared and Raman lines of 41 crystals, half of the frequencies were within 1.6% and nine in ten within 7%, soft ones worst, but no intensity was compared with a measurement."}, "notes": ["The lines are at their harmonic, transverse frequencies. Stability away from Γ wasn't calculated. Only some are described one by one, mostly the strongest. Intensities are areas, averaged over directions and for a mole of the formula as it's written. A relative one has the largest as 100, and is null where symmetry forbids the line. Brackets give the direction of the field that is absorbed. Only the main shares of the kinetic energy are given. A line with no motion named may still stretch bonds.", "The remaining notes are on the crystal's structure and ground state.", "A real form can lie above another if it is made at high pressure or temperature. DFT can also misrank two forms, as r²SCAN puts rutile above anatase, and hcp Co above bcc.", "The gap in r²SCAN+rVV10 is typically 20 to 30% too narrow, by our tests."], "caution": "The crystal's structure or ground state is in some doubt; see the notes after the results.", "structure": {"cell": {"a": 5.998, "b": 9.571, "c": 5.849}, "sites": [["Si", "4a", 0, 0, 0.25], ["Se", "8j", 0.2146, 0.1244, 0]], "relaxed_in": "r²SCAN+rVV10", "starting_structure": "a measured one from the Crystallography Open Database"}, "values": {"infrared_active_lines": 5, "strongest_line_cm-1": 377, "its_intensity_km_per_mol": 746, "total_intensity_km_per_mol": 903, "highest_polar_longitudinal_frequency_cm-1": 475, "lines": [{"frequency_cm-1": 52, "symmetry": "B1g", "relative_intensity": null, "raman_active": true, "kinetic_energy": "Se 100%"}, {"frequency_cm-1": 377, "symmetry": "B1u (∥ c)", "relative_intensity": 100, "raman_active": false, "kinetic_energy": "Si 85%, Se 15%", "motion": "stretches Si–Se"}, {"frequency_cm-1": 448, "symmetry": "B2u (∥ b)", "relative_intensity": 11, "raman_active": false, "kinetic_energy": "Si 78%, Se 22%", "motion": "stretches Si–Se"}, {"frequency_cm-1": 463, "symmetry": "B3u (∥ a)", "relative_intensity": 10, "raman_active": false, "kinetic_energy": "Si 79%, Se 21%", "motion": "stretches Si–Se"}, {"frequency_cm-1": 505, "symmetry": "B1g", "relative_intensity": null, "raman_active": true, "kinetic_energy": "Si 90%", "motion": "stretches Si–Se"}], "all_absorbing_lines_cm-1": [107, 118, 377, 448, 463], "their_relative_intensities": [0, 0, 100, 11, 10]}, "ground_state": {"method": "r²SCAN+rVV10", "program": "dft", "energy_above_hull_meV_per_atom": 15, "magnetic_order": "none"}, "notes_on_the_results": {"notes": ["By symmetry, the optical modes are 2Ag + 3B1g + 2B2g + 2B3g, seen in Raman spectra alone; B1u + 2B2u + 2B3u, seen in infrared spectra alone; and Au, seen in neither.", "The Born charges, as means over directions and each element's atoms, are 2.33 for Si and −1.17 for Se.", "The remaining notes are on the crystal's structure and ground state.", "The crystal lies 15 meV per atom above another structure of this formula, one built by analogy with a form of SiS₂, in space group P2_1/c, whose strongest bonds, judged by their lengths, form layers."]}, "run_times": {"this_property": ["r²SCAN+rVV10 finite-difference Γ-point phonons with their ground state (6 atoms, 5×5×5 k-mesh): 93 s on 16 vCPUs (Intel Xeon).", "r²SCAN DFPT permittivity and Born charges with their ground state (6 atoms, 5×5×5 k-mesh, 6×6×6 k-mesh for the field's response in a reduced basis): 2.1 min on 16 vCPUs (Intel Xeon).", "Together these used 59 vCPU-minutes."]}}